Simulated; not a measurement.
{"formula": "SrPb2PuO6", "space_group": "C2/m", "property": "Bader charges", "method": {"name": "r²SCAN+U (U = 1 eV on Pu), with Bader's analysis of the density", "program": "our DFT code", "known_error": "In our tests on over 100 crystals, our DFT code's and VASP's mean charges of an element differed by 0.01 e in the median, and by about 0.3 e at most, in perchlorates, where our DFT code's match a calculation with all the electrons."}, "notes": ["Sites are numbered by element in the order of the structure's list, and are given only where an element's atoms differ by 0.05 e or more.", "A Bader charge is not an oxidation state: in a salt it's usually smaller, and in an alloy it also counts how the atoms share the space.", "Our own script averages the atoms' charges, and gives any maximum of the density on a bond between two like atoms of a non-metal or metalloid to those atoms.", "The values leave out spin–orbit coupling.", "The remaining notes are on the crystal's structure and ground state.", "r²SCAN+U can choose the wrong magnetic order, or give one to a crystal that really has none."], "caution": "The crystal's structure or ground state is in some doubt; see the notes after the results.", "values": {"mean_charges_e": {"Sr": 1.65, "Pb": 1.32, "Pu": 2.66, "O": -1.16}, "charges_of_unlike_sites_e": {"O1": -1.01, "O2": -1.23}, "mean_basin_volumes_Å3": {"Sr": 17.4, "Pb": 24.7, "Pu": 13.9, "O": 15.1}}, "structure": {"cell": {"a": 10.528, "b": 6.019, "c": 6.616, "beta": 125.08}, "sites": [["Sr", "2a", 0, 0, 0], ["Pb", "4i", 0.2439, 0, 0.6719], ["Pu", "2d", 0, 0.5, 0.5], ["O", "4i", 0.2978, 0, 0.2137], ["O", "8j", 0.0806, 0.2534, 0.3518]], "relaxed_in": "r²SCAN+U (U = 1 eV on Pu)", "starting_structure": "a calculated one from the Alexandria database"}, "ground_state": {"method": "r²SCAN+U", "program": "our DFT code", "energy_above_hull_meV_per_atom": 89, "magnetic_order": "antiferromagnetic", "kind_of_order_is_decided_in_this_method": false}, "notes_on_the_results": {"notes": ["The remaining notes are on the crystal's structure and ground state.", "The ground state's moments on plutonium are the spins alone, without the orbital moments that spin–orbit coupling brings. The real moments on plutonium, and their order, may be quite different, or they may vanish.", "The magnetic order is undecided, since the lowest states are too close to rank with confidence.", "The gap depends on the order: in r²SCAN+U and on the same k-points, another state, with a net moment of 2.0 μB per formula unit, has a gap that is 0.14 eV narrower."]}, "run_times": {"this_property": ["Our DFT code, r²SCAN+U single point with Bader charges (20 atoms, 108 k-points, spin-polarised): 63 s on 16 vCPUs (Intel Xeon)."]}}